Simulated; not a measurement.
{"formula": "NiSe", "space_group": "P6_3/mmc", "property": "vacancy", "of": {"defect": "Se vacancy", "charge": 0}, "method": {"name": "r²SCAN supercell, relaxed in a fixed cell", "program": "dft", "known_error": "In 25 pure metals the vacancy's energy was 0.3 eV from the measured one on average and up to 1.1 eV off, and five vacancies other than O's in compounds with a gap were 0.2 to 1.1 eV too low; no alloy or metallic compound was checked, and of magnetic compounds only two oxides, whose O vacancies were 0.3 and 0.9 eV too high."}, "notes": ["It is in an antiferromagnetic supercell of 72 atoms that repeats every 11.0 Å.", "In the compound the chemical potential of Se is at most its element's, and wherever it is lower, the vacancy costs less by as much.", "Only the neutral defect was calculated, though in a crystal with a gap a charged one may cost less.", "The remaining notes are on the crystal's structure and ground state.", "r²SCAN's large moments can open a gap in a chalcogenide or pnictide of Fe, Co or Ni that is really a metal, as FeSe is, though a real gap may also be over twice as wide.", "r²SCAN can choose the wrong magnetic order, or give one to a crystal that really has none."], "values": {"formation_energy_with_its_atom_put_in_its_element_eV": 2.16, "the_same_with_no_atom_moved_eV": 2.39, "element_as": "trigonal Se (space group P3_121)", "change_of_net_moment_muB": 0.0}, "structure": {"cell": {"a": 3.681, "c": 5.502}, "sites": [["Ni", "2a", 0, 0, 0], ["Se", "2c", "1/3", "2/3", 0.25]], "relaxed_in": "r²SCAN", "starting_structure": "a measured one from the Crystallography Open Database"}, "ground_state": {"method": "r²SCAN", "program": "dft", "energy_above_hull_meV_per_atom": 0, "magnetic_order": "antiferromagnetic"}, "notes_on_the_results": {"notes": ["Relaxing moves the nearest atoms: 6 Ni by 0.06 Å outwards.", "The crystal's gap in r²SCAN is 0.21 eV, and the vacancy leaves no level deep in it, and no free electrons or holes. Its filled levels lie in the valence band or near it, so any electrons that it frees lie that low, which doesn't rule out a deep donor.", "A learned potential (PET-OMat) gave DFT its first guess. It also pushed the atoms around this vacancy to look for other minima, and the lowest that it reached in that way led DFT to the same energy as another starting structure."]}, "run_times": {"this_property": ["The learned potential PET-OMat, relaxations of a supercell with a vacancy (71 atoms, 1 defect position): 30 s on 16 vCPUs (Intel Xeon).", "r²SCAN relaxation in a fixed cell, 3 runs (2×2×2 k-mesh, spin-polarised): from 58 s (71 atoms, 4 steps) to 4.7 min (71 atoms, 10 steps) on 16 vCPUs, summing to 8.4 min.", "r²SCAN single point, 2 runs (4 atoms, spin-polarised): 6 s (144 k-points) and 10 s (900 k-points) on 4 vCPUs (AMD EPYC).", "r²SCAN single point, 3 runs (71 atoms, spin-polarised): from 38 s (2×2×2 k-mesh) to 2.8 min (50 k-points) on 16 vCPUs (AMD EPYC), summing to 4.2 min.", "Together these used 3.5 vCPU-hours.", "Its runs, timed or not, include those on the perfect crystal, but not any shared ones behind its element's energy."]}}